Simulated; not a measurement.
{"step": "SiH3SiH2SiH2* → SiH2SiH2* + SiH3*", "face": "MnP-type RhSi(011)", "about": "Part of a network of reactions for the thermal atomic layer deposition of RhSi on itself. The slab was cut from the crystal at rev-vdW-DF2's lattice (a = 5.570, b = 3.107, c = 6.393 Å), and is 7.0 Å thick, with its lowest 50% of atoms held and Si outermost. In rev-vdW-DF2 it had the lowest surface energy of 38 endings of 9 low-index faces that aren't polar, each in its smallest cell, at chemical potentials midway between those of the film's equilibria with its two neighbouring solids. In rev-vdW-DF2's tests of this slab with Cl, CO and an adatom, a finer k-mesh than the energies' moved an energy of adsorption by up to 0.02 eV (1.2%), and more held layers by 0.05 eV (3.8%), where the percentages are of those energies' mean size. The film is taken to be this form of the crystal, though it may grow in another, or be amorphous.", "method": "Plane-wave PAW DFT in our DFT code. rev-vdW-DF2 made the structures and vibrations, from starts that learned potentials proposed, and r²SCAN+rVV10, optB88-vdW and RPBE are single points on those structures. optB88-vdW is close kin to rev-vdW-DF2, so their agreement shows little, and RPBE has no dispersion, so it binds large fragments too weakly. A star marks what is adsorbed. Each fragment is alone in its cell on a clean face, where a film that grows is crowded and rough. Energies are electronic, with no zero-point energy unless they say so. The slab is Rh48Si48, with its lowest 48 atoms held, in a cell of 1.58 nm² by 22.5 Å, with a dipole correction. Its k-mesh is 2×2 shifted for structures and 2×2 shifted for energies, which are extrapolated from a Gaussian smearing of 0.2 eV. Each energy had a search for lower electronic states. rev-vdW-DF2's also tested for a magnet, and the other methods have spin only where it found one. Wavenumbers are with the slab held still, so by the reduced mass the stretch of a bond to one of its atoms is too low, by up to about half where that atom is much the lighter. Reactants and products are each at their lowest found, and apart, from runs that aren't among those timed here. Atoms count as bonded within 1.22 times the sum of their covalent radii plus 0.1 Å, and hollows of different stacking aren't told apart.", "search": "The learned potential PET-MAD began 36 scans and 80 guesses with the bonds half made, and refined the lowest, which it also tried at 24 other places. Another learned potential climbed from 32 copies of the lowest tops. DFT tried 1 of the lowest paths, and a lower one may exist. Moves between sites and conformers are taken to be faster than the step. One calculator jumped between all these structures, which is the likely cause of any warning on its trajectory's energy.", "known_errors": ["Against 15 barriers of small molecules on Ru, Rh, Ir and NiAl, derived from measurements (three are those of functionals that match molecular beams, one of them RPBE), the mean absolute error was 0.41 eV (46% of the mean size) in rev-vdW-DF2, 0.50 (55%) in r²SCAN+rVV10, 0.35 (39%) in optB88-vdW and 0.16 (18%) in RPBE. On average rev-vdW-DF2 put the 7 from the gas 0.56 eV (77%) too low, the 5 splittings on the surface 0.29 eV (31%) too low and the 3 recombinations 0.28 eV (22%) too high. In rev-vdW-DF2, 29 differences between them of over 0.2 eV (0.87 on average) were 58% off, and 86% had the right sign. So rev-vdW-DF2 missed our pass mark (0.2 eV and 25%, with differences under 50% off and 85% right in sign). RPBE met it. Trends between faces are barely tested. No measured case had a halogen, a precursor or a large ligand, or was on Mo or a silicide.", "A random 162 steps were searched again on PET-MAD alone, about three times as hard and from another seed. In rev-vdW-DF2 its top was over 0.1 eV lower (about 14% of a typical barrier) in 24, and that much higher in 11. Only 10 of the lower ones were converged saddles that lead to the products, and those were at most 0.5 eV lower.", "As a test of the program alone, VASP made r²SCAN+rVV10 single points on the same structures for 1099 steps of smaller fragments without spin. Its barriers differed from our DFT code's by a mean 0.004 eV (0.6% of their mean size), and by at most 0.03."], "outcome": "The top is a saddle that was converged on DFT's forces, with a negative curvature along its mode. DFT relaxations from its two sides gave the structures before and after it. Those could stop at 0.05 eV/Å, so either may be a shelf and no true minimum.", "top_above_the_reactants_eV": {"rev-vdW-DF2": 0.6, "r²SCAN+rVV10": 0.68, "optB88-vdW": 0.6, "RPBE": 0.67, "range": "0.08 eV, 13% of their mean size (0.08 eV without RPBE)"}, "reaction_energy_eV": {"rev-vdW-DF2": -0.92, "r²SCAN+rVV10": -0.95, "optB88-vdW": -0.86, "RPBE": -0.84, "range": "0.11 eV, 12% of their mean size (0.09 eV without RPBE)", "signs": "agree"}, "rates": {"about": "By transition-state theory, at kT/h over the highest in free energy of the top and the two sides, with no tunnelling, diffusion or count of equivalent paths. Where two fragments meet, a constant is per site, and is to be multiplied by both coverages. The adsorbate's atoms vibrate harmonically on a rigid slab, with imaginary modes and those under 50 cm⁻¹ raised to that, which understates the entropy of what is loosely bound.", "°C": [200, 300, 400], "forward": {"rev-vdW-DF2_zero_point_change_to_the_top_eV": -0.03, "rev-vdW-DF2_prefactor_over_the_top_at_300_°C_per_s": "8.4e+12", "log10_rate_constant_per_s": {"rev-vdW-DF2": [6.8, 7.9, 8.7], "r²SCAN+rVV10": [6.0, 7.3, 8.1], "optB88-vdW": [6.8, 7.9, 8.7], "RPBE": [6.1, 7.3, 8.2], "range": [0.8, 0.6, 0.6], "range_without_RPBE": [0.8, 0.6, 0.6]}}, "backward": {"rev-vdW-DF2_zero_point_change_to_the_top_eV": -0.02, "rev-vdW-DF2_prefactor_over_the_top_at_300_°C_per_s": "1.5e+13", "log10_rate_constant_per_s": {"rev-vdW-DF2": [-2.9, -0.1, 1.9], "r²SCAN+rVV10": [-4.0, -0.9, 1.2], "optB88-vdW": [-2.3, 0.5, 2.4], "RPBE": [-2.8, 0.1, 2.1], "range": [1.7, 1.4, 1.2], "range_without_RPBE": [1.7, 1.4, 1.2]}}}, "in_rev-vdW-DF2": {"apart": {"SiH3SiH2SiH2*": "Si to 2 Rh (×2); Si to 1 Rh and 1 Si; H to 1 Si; H to 1 Rh", "SiH2SiH2*": "Si to 2 Rh and 1 Si; H to 1 Rh (×2); Si to 2 Rh", "SiH3*": "Si to 2 Rh; H to 1 Rh"}, "along_the_path": {"before": {"eV_against_the_top_on_the_structures_mesh": -0.58, "parting_Si4–Si7_Å": 2.38, "bonded": "Si to 2 Rh (×2); Si to 1 Rh and 1 Si; H to 1 Si; H to 1 Rh"}, "top": {"eV_against_the_top_on_the_structures_mesh": 0.0, "parting_Si4–Si7_Å": 2.88, "bonded": "Si to 2 Rh (×2); Si to 1 Rh and 1 Si; H to 1 Si; H to 1 Rh"}, "after": {"eV_against_the_top_on_the_structures_mesh": -1.19, "parting_Si4–Si7_Å": 3.83, "bonded": "Si to 2 Rh; Si to 1 Rh and 1 Si; Si to 2 Rh and 1 Si; H to 1 Rh"}}, "at_the_top": {"bonds_to_the_slab_Å": {"Si1–Rh(s)": [2.33, 2.44], "Si4–Si(s)": [2.48], "Si4–Rh(s)": [2.5], "H5–Si(s)": [1.69], "Si7–Rh(s)": [2.43, 2.52], "H9–Rh(s)": [1.73]}, "own_bonds_Å": {"Si1–H2": 1.51, "Si1–H3": 1.5, "Si1–Si4": 2.73, "Si4–H5": 1.66, "Si4–H6": 1.53, "Si4–Si7": 2.88, "Si7–H8": 1.5, "Si7–H9": 1.74, "Si7–H10": 1.5}, "bader_charge_e": 0.37, "bader_charges_e": {"Si1": 1.71, "Si4": 1.11, "Si7": 1.84}, "work_function_eV": {"clean": 4.84, "with_it": 4.75}, "d_band_centre_of_the_bonded_atoms_when_clean_eV": -2.06, "largest_move_of_a_slab_atom_Å": 0.27, "wavenumbers_cm-1": "227i 77 133 155 176 240 249 251 319 402 426 440 466 495 506 526 580 654 751 880 934 1029 1200 1431 1459 1952 2056 2081 2085 2093", "structure_Å": "Si1 0.00 0.00 1.39; H2 -0.82 -0.40 2.59; H3 1.04 0.93 1.94; Si4 0.93 -2.49 2.04; H5 1.66 -3.95 1.78; H6 2.14 -1.97 2.82; Si7 -1.68 -3.60 1.56; H8 -1.71 -4.75 2.52; H9 -3.38 -3.80 1.26; H10 -1.83 -2.36 2.38; Rh(s) -1.10 0.42 -0.63; Rh(s) 0.91 -1.54 -0.27; Si(s) 1.71 -3.81 0.09; Rh(s) -0.67 -4.07 -0.61; Rh(s) -3.28 -3.08 -0.32"}}, "run_times": ["a search for a fragment's poses with the learned potential PET-MAD (106 atoms): 856 s on 16 vCPUs (AMD EPYC).", "a search for a step's saddles with the learned potential PET-MAD (106 atoms): 3,494 s on 16 vCPUs (Intel Xeon).", "rev-vdW-DF2 search for a saddle and its ends in our DFT code, with the learned potential PET-MAD choosing the steps (106 atoms): 2,155 s on 16 vCPUs (Intel Xeon).", "rev-vdW-DF2 relaxation of a slab in our DFT code (96 atoms): 34 s on 16 vCPUs (AMD EPYC).", "rev-vdW-DF2 single point on a slab in our DFT code, with a search for lower electronic states, 3 runs (96 to 106 atoms): 20 to 590 s each on 16 vCPUs (AMD EPYC).", "r²SCAN+rVV10 single point on a slab in our DFT code, with a search for lower electronic states, 2 runs (96 to 106 atoms): 98 to 339 s each on 16 vCPUs (AMD EPYC, Intel Xeon).", "optB88-vdW single point on a slab in our DFT code, with a search for lower electronic states, 2 runs (96 to 106 atoms): 34 to 36 s each on 16 vCPUs (AMD EPYC).", "RPBE single point on a slab in our DFT code, with a search for lower electronic states, 2 runs (96 to 106 atoms): 19 to 30 s each on 16 vCPUs (AMD EPYC, Intel Xeon).", "searches for saddles and their ends with a learned potential, and not DFT (106 atoms): 33 s on one shared H100.", "rev-vdW-DF2 force constants of an adsorbate by finite differences in our DFT code, 2 runs (106 atoms): 1,131 to 1,309 s each on 16 vCPUs (Intel Xeon)."]}